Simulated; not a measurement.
{"formula": "Ti3GeO7", "space_group": "P2_1/m", "property": "Bader charges", "method": {"name": "r²SCAN+U (U = 1.4 eV on Ti), with Bader's analysis of the density", "program": "our DFT code", "known_error": "In our tests on over 100 crystals, our DFT code's and VASP's mean charges of an element differed by 0.01 e in the median, and by about 0.3 e at most, in perchlorates, where our DFT code's match a calculation with all the electrons."}, "notes": ["Sites are numbered by element in the order of the structure's list, and are given only where an element's atoms differ by 0.05 e or more.", "A Bader charge is not an oxidation state: in a salt it's usually smaller, and in an alloy it also counts how the atoms share the space.", "Our own script averages the atoms' charges, and gives any maximum of the density on a bond between two like atoms of a non-metal or metalloid to those atoms.", "The remaining notes are on the crystal's structure and ground state.", "In our tests on oxides, the gap in r²SCAN with a U missed measured ones by 0.5 eV on average, and was about as often too wide as too narrow."], "values": {"mean_charges_e": {"Ti": 2.39, "Ge": 1.37, "O": -1.22}, "charges_of_unlike_sites_e": {"O1": -1.23, "O2": -1.22, "O3": -1.28, "O4": -1.11, "O5": -1.2, "O6": -1.28, "O7": -1.22}, "mean_basin_volumes_Å3": {"Ti": 6.9, "Ge": 16.6, "O": 13.2}}, "structure": {"cell": {"a": 6.537, "b": 3.753, "c": 10.677, "beta": 96.82}, "sites": [["Ti", "2e", 0.0502, 0.25, 0.3936], ["Ti", "2e", 0.193, 0.25, 0.0642], ["Ti", "2e", 0.7417, 0.25, 0.1603], ["Ge", "2e", 0.4714, 0.25, 0.6206], ["O", "2e", 0.0639, 0.25, 0.2171], ["O", "2e", 0.2438, 0.25, 0.8803], ["O", "2e", 0.3475, 0.25, 0.4555], ["O", "2e", 0.4539, 0.25, 0.1275], ["O", "2e", 0.7451, 0.25, 0.334], ["O", "2e", 0.8565, 0.25, 0.9827], ["O", "2e", 0.9681, 0.25, 0.5738]], "relaxed_in": "r²SCAN+U (U = 1.4 eV on Ti)", "starting_structure": "a guess, made by putting other elements into another crystal's structure, and relaxing or resizing it with learned potentials"}, "ground_state": {"method": "r²SCAN+U", "program": "our DFT code", "energy_above_hull_meV_per_atom": 83, "magnetic_order": "none"}, "run_times": {"this_property": ["Our DFT code, r²SCAN+U single point with Bader charges (22 atoms, 150 k-points): 16 s on 16 vCPUs (AMD EPYC)."]}}